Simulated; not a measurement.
{"title": "The residual resistivity of NiSi (MnP type) with Sb on sites of Si, 3.1 for each 100 of all its sites, which is 6% of its Si sites", "composition, at.%": {"Ni": 50.0, "Si": 46.9, "Sb": 3.1}, "the perfect crystal": "NiSi (MnP type), Pnma (62)", "series": ["The residual resistivity of NiSi (MnP type) with Sb on sites of Si", "The residual resistivity of NiSi (MnP type) with defects, about 3 for each 100 of all the crystal's sites", "The residual resistivity of silicides with Sb on sites of Si, about 3 for each 100 of all the crystal's sites"], "method": "The Kubo–Greenwood formula, summed by our own script on the levels and velocities of plane-wave PAW DFT in VASP 6.6.1, in r²SCAN, PBEsol and LDA, all on structures that PBEsol relaxed at 400 eV on 2×2×2 k-points. Each method has one self-consistent run on each cell, on 8 other inequivalent k-points, at 400 eV, with a Gaussian smearing of 0.1 eV and the PBE PAW datasets Si, Ni and Sb. These cells have no spin, since PBEsol, begun with parallel moments, had kept none over 0.15 μB by the end of its relaxation, though its iterations can lose weak ones. A periodic cell conducts perfectly by itself, so each one's conductivity, as a mean over directions, was summed with an added scattering rate η of 0.1 to 0.5 eV (a Lorentzian's half width), and fitted to 1/(ρ + aη) + cη. The result is the cells' mean ρ, and the extrapolation is our own. The atoms are at rest, so it leaves out phonons, as well as grain boundaries, surfaces, spin–orbit coupling and localisation beyond the cell.", "structures found by": "Three supercells of different shapes each had 96 Ni and 96 Si sites. In each, 6 random Si atoms were replaced by Sb. Each cell was shaken and relaxed on the learned potential PET-MAD, and PBEsol then relaxed its atoms and its cell. The disorder is frozen in, and wasn't annealed. We didn't calculate whether the crystal would hold so much, or would hold it in this form, so a real film may instead have other defects, clusters or a second phase.", "our tests": "We compared about 680 of our results with about 3 defects for each 100 sites, in PBEsol, with the dilute limit by another method and program, which they needn't match exactly. In hosts with ample carriers, about 530 defects with no spin gave a median of 0.99 times that limit, with four fifths between 0.78 and 1.22 times, and all between 0.3 and 2.5. Another 70 weak scatterers, whose limit is under 5 µΩ·cm, gave 0.8 to 2.3 times, and 34 that were run with spin 0.2 to 1.9. In semimetals and other hosts with few carriers, 46 gave 0.1 to 3.3 times. That leaves out the cases that we call unresolved and ten whose guests lay in another place, and no larger amount was compared. The functionals share these errors, so their spread is no bound on them.", "lab check": "This method narrowly passed its lab check on crystals. r²SCAN (or PBEsol, for three with moments) was off by a factor of 1.32 on average, where our limit for passing is 1.35, against the measured residual resistivities of 21 crystals with 2 to 26% of vacancies or solutes. It gave 0.6 to 1.3 times the measured value, but 3.5 times for one nitride whose perfect crystal is unstable. It put in the right order all ten pairs that differ only in amount, and whose measured values differ by over 20%. None had interstitials or exchanged atoms, and none was of NiAl, TiN, Ru, Mo, Rh or Ir.", "doubts": ["The perfect crystal should give zero, but gives 0.92 µΩ·cm in r²SCAN, 0.95 µΩ·cm in PBEsol and 0.94 µΩ·cm in LDA, as the fit can take low transitions between a crystal's own bands for scattering. This value may be too high by about as much.", "Some of these results are doubtful; see the notes after them."], "the methods' range, as % of their mean": 3, "each element's rough share of the states at the Fermi level within the atoms' spheres, in r²SCAN, %": {"Ni": 80, "Si": 18, "Sb": 2}, "the first cell": {"vectors, Å": [[-0.006, 6.77, -11.132], [-10.305, -6.766, -5.569], [-10.298, 6.765, 5.558]], "atoms, Å": [["Si", -14.53, 0.85, -5.09], ["Si", -13.79, 2.52, -2.36], ["Si", -11.21, 2.52, -0.51], ["Si", -11.97, 0.83, -3.29], ["Si", -14.5, 0.86, 0.43], ["Si", -13.76, 9.29, -7.86], ["Si", -11.23, 9.31, -6.06], ["Si", -11.93, 7.58, -8.8], ["Si", -14.51, 4.19, -10.69], ["Si", -13.75, 5.93, -7.84], ["Si", -11.25, 5.95, -6.02], ["Si", -12.0, 4.24, -8.85], ["Si", -14.51, 4.22, -5.04], ["Si", -13.78, 5.93, -2.34], ["Si", -11.24, 5.98, -0.44], ["Si", -11.94, 4.23, -3.35], ["Si", -3.49, -0.81, -2.25], ["Si", -11.24, 12.71, -6.07], ["Si", -11.93, 4.24, 2.29], ["Si", -14.51, 7.61, -5.06], ["Si", -3.49, 2.54, -7.87], ["Si", -11.24, 9.28, -0.46], ["Si", -11.96, 7.61, -3.26], ["Si", -9.41, -2.5, -5.11], ["Si", -8.64, -0.87, -2.31], ["Si", -6.04, 5.87, -11.62], ["Si", -6.8, -2.53, -3.23], ["Si", -9.43, 0.85, -10.67], ["Si", -6.04, 2.55, -6.05], ["Si", -6.74, 0.81, -8.88], ["Si", -9.38, 0.81, -5.12], ["Si", -6.06, 2.58, -0.47], ["Si", -6.77, 0.83, -3.29], ["Si", -9.39, 0.81, 0.46], ["Si", -8.73, 9.34, -7.85], ["Si", -6.08, 9.27, -6.04], ["Si", -9.42, 4.2, -10.71], ["Si", -8.72, 5.88, -7.86], ["Si", -6.02, 5.96, -6.01], ["Si", -6.72, 4.25, -8.85], ["Si", -9.38, 4.26, -5.11], ["Si", -8.65, 5.96, -2.32], ["Si", -6.05, 5.96, -0.46], ["Si", -6.74, 4.29, -3.3], ["Si", -9.4, 4.3, 0.48], ["Si", -8.65, 5.92, 3.27], ["Si", -16.39, 5.92, -11.65], ["Si", -6.81, 4.25, 2.31], ["Si", -9.43, 7.58, -5.1], ["Si", -8.71, 9.24, -2.27], ["Si", -16.37, 2.54, -6.02], ["Si", -6.79, 7.6, -3.24], ["Si", -9.38, 7.62, 0.48], ["Si", -18.95, 2.55, -2.31], ["Si", -16.44, 2.53, -0.54], ["Si", -17.11, 0.85, -3.26], ["Si", -9.43, 10.96, -5.13], ["Si", -19.12, 5.9, -7.76], ["Si", -16.37, 5.91, -5.99], ["Si", -4.24, 0.88, -5.09], ["Si", -3.51, 2.55, -2.29], ["Si", -11.24, -4.21, -6.05], ["Si", -1.64, 0.92, -3.2], ["Si", -4.2, 0.86, 0.49], ["Si", -13.77, 2.56, -13.44], ["Si", -11.27, 2.56, -11.67], ["Si", -11.96, 0.86, -14.43], ["Si", -4.19, 4.19, -10.69], ["Si", -3.45, 5.9, -7.86], ["Si", -11.23, -0.86, -11.63], ["Si", -1.66, 4.21, -8.83], ["Si", -4.22, 4.23, -5.08], ["Si", -13.79, -0.85, -7.88], ["Si", -11.25, -0.88, -6.02], ["Si", -11.96, -2.55, -8.82], ["Si", -14.52, -2.49, -5.12], ["Si", -13.81, -0.84, -2.31], ["Si", -11.26, 5.9, -11.59], ["Si", -11.97, -2.52, -3.28], ["Si", -14.46, 0.81, -10.67], ["Si", -13.78, 2.52, -7.86], ["Si", -11.27, 2.51, -6.11], ["Si", -11.99, 0.81, -8.85], ["Si", -9.43, -5.88, -5.11], ["Si", -8.74, 2.59, -13.4], ["Si", -6.04, 2.53, -11.61], ["Si", -9.41, -2.55, -10.63], ["Si", -8.66, -0.86, -7.9], ["Si", -6.1, -0.83, -6.08], ["Si", -17.13, 4.23, -3.3], ["Ni", -15.41, 0.85, -1.75], ["Ni", -12.93, 2.51, -4.55], ["Ni", -10.41, 2.52, -3.97], ["Ni", -12.83, 0.85, -1.08], ["Ni", -15.33, 7.59, -7.23], ["Ni", -12.83, 2.44, 1.07], ["Ni", -10.34, 2.54, 1.7], ["Ni", -12.81, 7.62, -6.59], ["Ni", -15.32, 4.23, -7.21], ["Ni", -12.92, 5.93, -10.08], ["Ni", -10.37, 5.9, -9.4], ["Ni", -12.84, 4.22, -6.6], ["Ni", -15.43, 4.22, -1.82], ["Ni", -12.93, 5.94, -4.53], ["Ni", -10.36, 5.93, -3.82], ["Ni", -12.74, 4.21, -1.19], ["Ni", -5.09, 4.21, -12.88], ["Ni", -12.86, 6.06, 1.11], ["Ni", -10.35, 5.96, 1.76], ["Ni", -12.81, 11.0, -6.64], ["Ni", -5.1, 0.85, -7.3], ["Ni", -12.91, 9.3, -4.53], ["Ni", -10.36, 9.29, -3.84], ["Ni", -12.85, 7.62, -1.05], ["Ni", -10.29, 4.27, -12.89], ["Ni", -7.77, -0.86, -4.51], ["Ni", -5.21, -0.76, -3.77], ["Ni", -7.67, 4.21, -12.18], ["Ni", -10.34, 0.73, -7.3], ["Ni", -7.74, 2.55, -10.14], ["Ni", -5.18, 2.54, -9.38], ["Ni", -7.64, 0.75, -6.58], ["Ni", -10.32, 0.73, -1.73], ["Ni", -7.73, 2.55, -4.58], ["Ni", -5.2, 2.56, -3.82], ["Ni", -7.62, 0.74, -0.99], ["Ni", -10.25, 7.61, -7.31], ["Ni", -7.83, 2.66, 0.98], ["Ni", -5.12, 2.65, 1.71], ["Ni", -7.73, 7.59, -6.58], ["Ni", -10.37, 4.31, -7.29], ["Ni", -7.83, 5.78, -10.15], ["Ni", -5.09, 5.84, -9.43], ["Ni", -7.6, 4.35, -6.56], ["Ni", -10.32, 4.36, -1.72], ["Ni", -7.77, 5.95, -4.52], ["Ni", -5.17, 5.95, -3.82], ["Ni", -7.64, 4.37, -1.0], ["Ni", -10.27, 11.02, -7.32], ["Ni", -7.77, 5.95, 1.06], ["Ni", -15.5, -0.84, -3.82], ["Ni", -7.7, 10.96, -6.63], ["Ni", -10.28, 7.6, -1.73], ["Ni", -7.84, 9.17, -4.58], ["Ni", -15.42, 2.43, -9.42], ["Ni", -7.68, 7.62, -1.03], ["Ni", -10.24, 7.63, 3.83], ["Ni", -18.08, 2.53, -4.52], ["Ni", -15.51, 2.52, -3.83], ["Ni", -18.01, 0.86, -1.06], ["Ni", -10.28, 10.94, -1.73], ["Ni", -18.24, 5.9, -10.27], ["Ni", -15.34, 5.92, -9.45], ["Ni", -18.03, 4.22, -6.56], ["Ni", -5.11, 0.87, -1.7], ["Ni", -2.63, 2.54, -4.51], ["Ni", -10.35, -4.22, -9.38], ["Ni", -2.53, 0.88, -1.02], ["Ni", -4.99, 7.61, -7.25], ["Ni", -12.92, -4.21, -4.53], ["Ni", -10.37, -4.2, -3.84], ["Ni", -12.8, 0.84, -12.21], ["Ni", -5.08, 4.24, -7.29], ["Ni", -2.6, 5.91, -10.09], ["Ni", -10.38, -0.85, -14.98], ["Ni", -2.52, 4.21, -6.61], ["Ni", -5.1, 4.26, -1.74], ["Ni", -12.91, -0.88, -10.1], ["Ni", -10.37, -0.85, -9.41], ["Ni", -12.84, -2.53, -6.62], ["Ni", -15.42, 4.22, -12.87], ["Ni", -12.95, -0.84, -4.53], ["Ni", -10.35, -0.84, -3.83], ["Ni", -12.85, 4.25, -12.2], ["Ni", -15.4, 0.86, -7.3], ["Ni", -12.93, 2.54, -10.09], ["Ni", -10.46, 2.53, -9.49], ["Ni", -12.85, 0.82, -6.62], ["Ni", -10.3, 0.87, -12.88], ["Ni", -7.83, -4.1, -4.57], ["Ni", -15.46, 2.51, 1.77], ["Ni", -7.74, 0.85, -12.12], ["Ni", -10.26, -2.53, -7.31], ["Ni", -7.8, -0.84, -10.09], ["Ni", -15.49, 5.9, -3.82], ["Ni", -7.7, -2.51, -6.63], ["Sb", -14.44, 4.26, 0.49], ["Sb", -8.7, 2.55, -7.82], ["Sb", -8.69, 2.55, -2.25], ["Sb", -6.77, 7.61, -8.9], ["Sb", -17.09, 4.22, -8.89], ["Sb", -17.13, 7.58, -8.88]]}, "notes_on_the_results": {"doubts": ["In r²SCAN, PBEsol and LDA the cells differ so much that the value is over 15% unsure.", "In r²SCAN, PBEsol and LDA a higher range of η moves the value by over 20%."]}, "run_times": ["relaxations with the learned potential PET-MAD, and not DFT, 4 runs (192 atoms): 33 to 825 s each on 4 vCPUs (AMD EPYC, Intel Xeon).", "PBEsol test for moments, in VASP, 4 runs (192 atoms): 892 to 1,857 s each on 32 vCPUs (AMD EPYC).", "PBEsol relaxation, in VASP, 4 runs (192 atoms): 1,299 to 4,082 s each on 32 vCPUs (AMD EPYC).", "r²SCAN single point with optical matrix elements, in VASP, 6 runs (192 atoms): 1,381 to 2,983 s each on 32 vCPUs (AMD EPYC, Intel Xeon).", "PBEsol single point with optical matrix elements, in VASP, 6 runs (192 atoms): 1,241 to 2,020 s each on 32 vCPUs (AMD EPYC, Intel Xeon).", "LDA single point with optical matrix elements, in VASP, 6 runs (192 atoms): 884 to 1,801 s each on 32 vCPUs (AMD EPYC, Intel Xeon)."]}